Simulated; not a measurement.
{"formula": "YSe", "space_group": "Fm-3m", "property": "surface energy and work function", "of": {"face": "(1 1 1)", "terminations": ["Y, with Se at 1.66 Å beneath it as cut", "Se, with Y at 1.66 Å beneath it as cut"]}, "method": {"name": "r²SCAN on a slab", "program": "dft", "known_error": "In our r²SCAN tests, work functions were 0.2 eV too low on average and up to 0.7 (37 faces of 16 crystals), and five elements' mean surface energies within 21% of measurement; compounds' are untested."}, "notes": ["The surface stress is rough: in our test on one face of a metal, it went from 0.8 to 1.9 N/m with the mesh and the thickness.", "The cut breaks 20.9 Y–Se (2.88 Å) bonds per nm², for the two new faces together.", "The slab's two sides differ, so its energy and stress are their means, and any pair of numbers is in the order of the terminations.", "The slab is bare and stoichiometric. A learned potential (PET-OMat) chose its cut and starting positions, from which r²SCAN relaxed it, with its middle held. A reconstruction may have been missed, and no other thickness was tried."], "structure": {"cell": {"a": 5.76}, "sites": [["Y", "4a", 0, 0, 0], ["Se", "4b", 0.5, 0.5, 0.5]], "relaxed_in": "r²SCAN", "starting_structure": "a measured one from the Crystallography Open Database", "slab": {"atoms": 10, "thickness_A": 16.6, "surface_cell": {"a": 4.07, "b": 4.07, "gamma": 120.0}}}, "values": {"mean_surface_energy_J_per_m2": 1.03, "work_function_eV": [3.77, 4.94], "mean_tensile_surface_stress_averaged_over_directions_N_per_m": 0.7, "outer_atoms_move_out_from_slab_middle_A": [{"Y": -0.04}, {"Se": 0.03}]}, "ground_state": {"method": "r²SCAN", "program": "dft", "energy_above_hull_meV_per_atom": 0, "magnetic_order": "none"}, "notes_on_the_results": {"notes": ["Another cut of this face gives 0.95 J/m²."]}, "run_times": {"this_property": ["The learned potential PET-OMat, first guess at the structure, which DFT may not use (2 atoms): 10 s on 4 vCPUs (Intel Xeon).", "The learned potential PET-OMat, screening and relaxations of candidate slabs, 3 runs (at most 112 atoms): from 14 s (1 face) to 37 s (7 faces) on 16 vCPUs, summing to 71 s.", "r²SCAN relaxation in a fixed cell, 5 runs (cell with vacuum): from 10 s (10 atoms, 81 k-points, 5 steps) to 48 s (32 atoms, 35 k-points, 6 steps) on 16 vCPUs (AMD EPYC), summing to 2.2 min.", "r²SCAN single point, 7 runs: from 26 s (2 atoms, 4,508 k-points) to 52 s (4 atoms, 2,240 k-points) on 4 vCPUs (AMD EPYC), summing to 4.4 min.", "r²SCAN single point, 3 runs (cell with vacuum): from 24 s (16 atoms, 140 k-points) to 51 s (32 atoms, 70 k-points) on 16 vCPUs (AMD EPYC), summing to 1.8 min.", "Together these used 1.7 vCPU-hours.", "These runs were for 5 cuts of its faces together."]}}